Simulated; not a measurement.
{"formula": "K2RaSnTe4", "space_group": "I-42m", "property": "orbital make-up of the electronic states", "method": {"name": "r²SCAN+rVV10, with Löwdin's projections of the states", "program": "our DFT code", "known_error": "In our tests on 61 crystals, our DFT code and VASP agreed within 0.05 eV on a centre and 1 point on a share nine times in ten, but another choice of orbitals often changes a share by 10 to 60% of itself, and typically moves a centre by 0.1 eV, or by 0.3 for an early metal's d and 0.7 for a metal's p."}, "notes": ["Our DFT code projects the states on free atoms' orbitals, made orthogonal by Löwdin's method, and our own script averages over energy, so counts and shares are approximate.", "A shell's centre is the mean energy of the middle 80% of its filled states, over all its element's atoms, and its marks are the means around their 10% and 90% points. Its count includes its share of the bonds, so a formally empty shell has one too.", "Energies are from the valence-band top, and states are counted down to −17 eV. A shell may have gaps between its marks, so its centre is a mean and needn't be a level. Weight in a distant band can pull a mark far out, and the centre too.", "The shares of the highest filled and the lowest empty state are means over any states that are degenerate with them. Those within 0.3 eV can differ, since a flatter band nearby can outweigh that state.", "The rest of the states lies in shells that aren't named, such as most elements' outer s, or in no orbital, as between the atoms. Most metals' empty p shells aren't projected on, so their neighbours' counts and shares take in part of that weight.", "The empty d shell of Ra is projected on for the shares, and not for the counts.", "The d shell of Ra is wide enough to take in part of the neighbours' states, so its weight in the filled states can be too high.", "These states are calculated without spin–orbit coupling, which would split Sn 5p and Te 5p.", "The remaining notes are on the crystal's structure and ground state.", "Nearly all the compounds of Ra from which the hull is built are copies of like elements' compounds, so a missing competing phase is likelier than usual.", "Without spin–orbit coupling, a narrow gap in r²SCAN+rVV10 of a compound of Sb, Te, Hg or Tl can be too wide as well as too narrow."], "structure": {"cell": {"a": 8.426, "c": 8.512}, "sites": [["K", "4c", 0, 0.5, 0], ["Ra", "2a", 0, 0, 0], ["Sn", "2b", 0, 0, 0.5], ["Te", "8i", 0.193, 0.193, 0.3139]], "relaxed_in": "r²SCAN+rVV10", "starting_structure": "a calculated one, made by putting other elements into a structure from the Materials Project or the Crystallography Open Database, with its cell estimated from like compounds, by learned potentials and a fit to DFT's volumes"}, "values": {"filled_shells": {"K 3p": {"electrons_per_atom": 6.0, "centre_eV": -13.69, "lower_mark_eV": -13.7, "upper_mark_eV": -13.6}, "Sn 5s": {"electrons_per_atom": 1.4, "centre_eV": -7.42, "lower_mark_eV": -11.0, "upper_mark_eV": -6.1}, "Sn 5p": {"electrons_per_atom": 2.3, "centre_eV": null, "lower_mark_eV": null, "upper_mark_eV": -1.8}, "Te 5s": {"electrons_per_atom": 1.8, "centre_eV": -10.07, "lower_mark_eV": -11.2, "upper_mark_eV": -7.6}, "Te 5p": {"electrons_per_atom": 4.9, "centre_eV": -1.38, "lower_mark_eV": -3.3, "upper_mark_eV": -0.4}}, "shares_within_0.3_eV_of_the_valence_band_top_percent": {"Te 5p": 96, "Ra 6d": 1, "Sn 5p": 1, "the rest": 3}, "shares_within_0.3_eV_of_the_conduction_band_bottom_percent": {"Te 5p": 52, "Sn 5s": 35, "Ra 6d": 7, "the rest": 6}, "shares_of_the_highest_filled_state_percent": {"Te 5p": 98, "the rest": 2}, "shares_of_the_lowest_empty_state_percent": {"Te 5p": 47, "Sn 5s": 38, "Ra 6d": 9, "the rest": 7}}, "ground_state": {"method": "r²SCAN+rVV10", "program": "our DFT code", "energy_above_hull_meV_per_atom": 0, "magnetic_order": "none"}, "notes_on_the_results": {"notes": ["Part of Sn 5p lies far down, among the s bands, which pull its lower mark down to −10.1 eV, and can pull its centre too, which comes out at −3.87 eV, so neither is given as a value.", "The highest energy at which K 3p holds most of the states is −13.61 eV, and the next band begins 1.70 eV above that."]}, "run_times": {"this_property": ["Our DFT code, r²SCAN+rVV10 single point with density of states, 2 runs (8 atoms, 5×5×5 k-mesh, 10×10×10 k-mesh for the density of states): 54 to 57 s each on 16 vCPUs (Intel Xeon).", "Of these, the runs added for the analysis of the shells (methods run: r²SCAN+rVV10) used 14 vCPU-minutes.", "Of these, the runs added for the analysis of the band edges (methods run: r²SCAN+rVV10) used 15 vCPU-minutes.", "A calculation may also rest on runs that weren't added for it."]}}